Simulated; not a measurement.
{"formula": "MoBe2", "space_group": "P6_3/mmc", "property": "surface energy and work function", "of": {"face": "(1 0 -1 0)", "terminations": ["2 Be, with 2 Be at 0.65 Å and Mo2Be at 1.29 Å beneath it as cut", "2 Be, with Mo2Be at 0.64 Å beneath it as cut"]}, "method": {"name": "r²SCAN on a slab", "program": "dft", "known_error": "In our r²SCAN tests, work functions were 0.2 eV too low on average and up to 0.7 (37 faces of 16 crystals), and five elements' mean surface energies within 21% of measurement; compounds' are untested."}, "notes": ["The surface stress is rough: in our test on one face of a metal, it went from 0.8 to 1.9 N/m with the mesh and the thickness.", "The cut breaks 43.3 Mo–Be (2.60 to 2.61 Å), 30.9 Be–Be (2.24 to 2.26 Å) and 6.2 Mo–Mo (2.72 Å) bonds per nm², for the two new faces together.", "The slab's two sides differ, so its energy and stress are their means, and any pair of numbers is in the order of the terminations.", "The slab is bare and stoichiometric. A learned potential (PET-OMat) chose its cut and starting positions, from which r²SCAN relaxed it, with its middle held. A reconstruction may have been missed, and no other thickness was tried."], "structure": {"cell": {"a": 4.437, "c": 7.291}, "sites": [["Mo", "4f", "1/3", "2/3", 0.0623], ["Be", "2a", 0, 0, 0], ["Be", "6h", 0.8303, 0.6606, 0.25]], "relaxed_in": "r²SCAN", "starting_structure": "a calculated one from the Materials Project", "slab": {"atoms": 36, "thickness_A": 11.5, "surface_cell": {"a": 4.44, "b": 7.29, "gamma": 90.0}}}, "values": {"mean_surface_energy_J_per_m2": 3.29, "work_function_eV": [4.8, 4.6], "mean_tensile_surface_stress_averaged_over_directions_N_per_m": 2.2, "outer_atoms_move_out_from_slab_middle_A": [{"Be": -0.18}, {"Be": -0.13}]}, "ground_state": {"method": "r²SCAN", "program": "dft", "energy_above_hull_meV_per_atom": 0, "magnetic_order": "none"}, "notes_on_the_results": {"notes": ["Another cut of this face gives 3.25 J/m², as the mean of its two sides.", "Another cut of this face gives 3.27 J/m²."]}, "run_times": {"this_property": ["The learned potential PET-OMat, first guess at the structure, which DFT may not use (12 atoms): 7 s on 4 vCPUs (Intel Xeon).", "The learned potential PET-OMat, screening and relaxations of candidate slabs, 3 runs (at most 112 atoms): from 53 s (1 face) to 2.7 min (12 faces) on 16 vCPUs, summing to 5.1 min.", "r²SCAN relaxation in a fixed cell, 6 runs (cell with vacuum): from 12 s (24 atoms, 81 k-points, 5 steps) to 1.7 min (72 atoms, 25 k-points, 5 steps) on 16 vCPUs (AMD EPYC), summing to 4.3 min.", "r²SCAN single point, 9 runs: from 12 s (24 atoms, 169 k-points, cell with vacuum) to 1.9 min (72 atoms, 49 k-points, cell with vacuum) on 16 vCPUs (AMD EPYC), summing to 6.8 min.", "r²SCAN single point, 2 runs (12 atoms): 12 s (1,521 k-points) and 46 s (1,768 k-points) on 4 vCPUs (AMD EPYC).", "Together these used 4.4 vCPU-hours.", "These runs were for 6 cuts of its faces together."]}}